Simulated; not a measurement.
{"material": "amorphous Sn₆₈In₁₇W₁₅ oxide", "family": "amorphous oxide semiconductors", "design": {"base": "Sn", "second": "In", "second_percent": 17, "third": "W", "third_percent": 15, "fourth": null, "fourth_percent": 0}, "nominal_atomic_percent": {"In": 5.55, "O": 67.37, "Sn": 22.19, "W": 4.89}, "method": "The learned potential PET-MAD-S 1.6 cooled 6 melts of about 101 atoms (starting temperature 3100 to 3900 K) at 67 to 85 K/ps, with its pressure corrected to DFT's, to 45% of their starting temperature, and then to 300 K in a few ps. r²SCAN+rVV10 then relaxed each glass's atoms and volume at 0 K. Springs kept the hot anions from pairing. So fast a quench leaves more disorder than a real glass has, and the composition may really crystallise or unmix. VASP then calculated the cells in r²SCAN+rVV10 at one k-point, without spin. A cell counts as relaxed if no force is over 0.15 eV/Å. A learned potential proposes how the ions follow a strain or a field, and directions in which it slides are pinned. That can leave one cell's modulus a fifth too high. The moduli are Voigt's averages, an upper bound. Neighbours are counted within 1.32 times the cation's usual distance to its three nearest anions, and their means are over the cations. The mean bond length averages each kind of bond's median. The formation energy is from the elements' crystals and molecules, whose runs had their own cutoff and k-meshes, with no correction. The electrons' responses are plain r²SCAN's. ε∞ is from our DFT code, by perturbation theory on a 3×3×3 mesh, with the cells as VASP had relaxed them. The ions' part of κ is VASP's, with Born charges from a finite field at one k-point. The spectrum is VASP's, of independent electrons on a 3×3×3 mesh, with the empty bands raised by HSE06's shift. Tauc's line is fitted where α is 30,000 to 200,000 per cm, and no gap is given where it ends well below the cells' lowest transitions. The index is at 633 nm, from our DFT code's ε∞, with that spectrum's dispersion.", "check_against_measurements": {"summary": "Against measurements on dense films and bulk glasses of oxides and oxynitrides, this method's mean error, and its root-mean-square error in a change, were: density 1% low and 5% (45 cases); Young's modulus 18% low and 21% (29 cases); index 1% high and 3% (34 cases); dielectric constant κ 3% low and 37% (76 cases); Tauc gap 13% low and 23% (31 cases, and 1 with no value). Over amorphous materials of all sorts, they were 1% high and 2% for 50 bond lengths, and 1% high and 13% for 53 coordination numbers. No formation energy or thermal conductivity was compared. Those cases had ε∞ from VASP's finite field at one k-point, so the index and κ with our DFT code's ε∞ haven't been compared with measurements.", "properties": {"density": {"bar": "met", "least_change_taken_as_resolved": "12%"}, "Young's modulus": {"bar": "missed, with an error in a change of 21% (23% among films), against a bar of 11% and 64% for predicting no change", "least_change_taken_as_resolved": "26%"}, "refractive index": {"bar": "missed, with an error in a change of 4.1% among films, against a bar of 3.5% and 19% for predicting no change", "least_change_taken_as_resolved": "7%"}, "dielectric constant κ": {"bar": "missed, with an error in a change of 37% (45% among films), against a bar of 15% and 90% for predicting no change", "least_change_taken_as_resolved": "57%"}, "mean bond length": {"bar": "missed, with an error in a change of 2.7% among films, against a bar of 2% and 22% for predicting no change", "least_change_taken_as_resolved": "4%"}, "mean coordination number": {"bar": "missed, with an error in a change of 13% (15% among films), against a bar of 10% and 69% for predicting no change", "least_change_taken_as_resolved": "17%"}}}, "density_g_per_cm3": {"mean": 6.689, "standard_error": 0.086, "cells": 6}, "youngs_modulus_gpa": {"mean": 113.229, "standard_error": 5.418, "cells": 5}, "refractive_index": {"mean": 2.134, "standard_error": 0.008, "cells": 4}, "static_dielectric_constant": {"mean": 16.412, "standard_error": 1.132, "cells": 4}, "tauc_gap_ev": {"mean": 3.061, "standard_error": 0.024, "cells": 4}, "mean_coordination": {"mean": 5.768, "standard_error": 0.038, "cells": 6}, "mean_bond_length_angstrom": {"mean": 2.05, "standard_error": 0.003, "cells": 6}, "formation_energy_ev_per_atom": {"mean": -1.833, "standard_error": 0.008, "cells": 6}, "reuss_lower_bound_on_youngs_modulus_gpa": 102.832, "neighbours": {"In": {"O": {"number": 5.853, "median_distance_angstrom": 2.154}}, "O": {"In": {"number": 0.487, "median_distance_angstrom": 2.154}, "Sn": {"number": 1.895, "median_distance_angstrom": 2.06}, "W": {"number": 0.411, "median_distance_angstrom": 1.88}}, "Sn": {"O": {"number": 5.784, "median_distance_angstrom": 2.06}}, "W": {"O": {"number": 5.6, "median_distance_angstrom": 1.88}}}, "spectrum": {"note": "Near and below the gap it includes the defect states that so fast a quench leaves.", "photon_energy_ev": [2.1, 2.6, 3.1, 3.6, 4.1, 4.6, 5.1, 5.6, 6.1], "epsilon_2": [0.0, 0.004, 0.068, 0.316, 0.762, 1.37, 2.1, 2.736, 3.299]}, "notes_on_the_results": {"remarks": ["Cell 3 gave no elastic constants. They came out unstable, which this method's noise can cause.", "HSE06's highest filled and lowest empty levels at Γ, which may be a defect's, lie 2.87, 2.51, 3.02, 2.61 eV apart in the cells. It puts the six levels on each side of the gap 1.11 eV further apart, on average, than r²SCAN does.", "Tauc's line is fitted to the cells' mean r²SCAN spectrum of independent electrons, raised by that much, where α is 30,000 to 200,000 cm⁻¹. α first reaches 10,000 cm⁻¹ at 3.35 eV and 100,000 cm⁻¹ at 4.45 eV.", "The cells' own indices are 2.142, 2.123, 2.119, 2.152, and those cells' mean density is 6.738 g/cm³."]}, "run_times": ["r²SCAN response to a field in our DFT code, 4 runs (96 to 104 atoms): 30 to 37 s each on one H100."]}